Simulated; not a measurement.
{"formula": "Y2CoAu", "space_group": "P4/mmm", "property": "Bader charges", "method": {"name": "r²SCAN, with Bader's analysis of the density", "program": "our DFT code", "known_error": "In our tests on over 100 crystals, our DFT code's and VASP's mean charges of an element differed by 0.01 e in the median, and by about 0.3 e at most, in perchlorates, where our DFT code's match a calculation with all the electrons."}, "notes": ["A Bader charge is not an oxidation state: in a salt it's usually smaller, and in an alloy it also counts how the atoms share the space.", "Our own script averages the atoms' charges, and gives any maximum of the density on a bond between two like atoms of a non-metal or metalloid to those atoms.", "Electrons between the atoms, as in an electride, count as an atom's unless the density has a maximum there.", "The values leave out spin–orbit coupling.", "The remaining notes are on the crystal's structure and ground state.", "r²SCAN puts the magnetic metals Cr, Fe and Co too low in energy beside many of their compounds, so one that has been made can seem unstable, most of all where that element is among its competing phases.", "r²SCAN can give a metal moments that are too large, or that the real one lacks, and can choose the wrong order."], "caution": "The crystal's structure or ground state is in some doubt; see the notes after the results.", "values": {"mean_charges_e": {"Y": 1.56, "Co": -1.48, "Au": -1.65}, "mean_basin_volumes_Å3": {"Y": 15.8, "Co": 24.1, "Au": 29.6}}, "structure": {"cell": {"a": 3.474, "c": 7.074}, "sites": [["Y", "2g", 0, 0, 0.2353], ["Co", "1c", 0.5, 0.5, 0], ["Au", "1d", 0.5, 0.5, 0.5]], "relaxed_in": "r²SCAN", "starting_structure": "a calculated one from the Alexandria database"}, "ground_state": {"method": "r²SCAN", "program": "our DFT code", "energy_above_hull_meV_per_atom": 35, "magnetic_order": "antiferromagnetic"}, "notes_on_the_results": {"notes": ["The remaining notes are on the crystal's structure and ground state.", "Against the structure on which the magnetic orders were first compared, the lowest one's relaxation strains the crystal by up to 1.9%."]}, "run_times": {"this_property": ["Our DFT code, r²SCAN single point with Bader charges (8 atoms, 1,200 k-points, spin-polarised): 26 s on 16 vCPUs (AMD EPYC)."]}}